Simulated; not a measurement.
{"formula": "Y2Rh3Pt", "space_group": "R-3m", "property": "surface energy and work function", "of": {"face": "(1 0 -1 1)", "terminations": ["Rh, with Y at 0.54 Å beneath it as cut", "Y, with Rh2Pt at 1.63 Å beneath it as cut"]}, "method": {"name": "r²SCAN on a slab", "program": "dft", "known_error": "In our r²SCAN tests, work functions were 0.2 eV too low on average and up to 0.7 (37 faces of 16 crystals), and five elements' mean surface energies within 21% of measurement; compounds' are untested."}, "notes": ["The surface stress is rough: in our test on one face of a metal, it went from 0.8 to 1.9 N/m with the mesh and the thickness.", "The cut breaks 28.5 Y–Rh (3.12 to 3.14 Å), 12.2 Y–Y (3.25 to 3.27 Å), 8.1 Rh–Rh (2.66 Å), 8.1 Y–Pt (3.12 Å) and 4.1 Rh–Pt (2.67 Å) bonds per nm², for the two new faces together.", "The slab's two sides differ, so its energy and stress are their means, and any pair of numbers is in the order of the terminations.", "The slab is bare and stoichiometric. A learned potential (PET-OMat) chose its cut and starting positions, from which r²SCAN relaxed it, with its middle held. A reconstruction may have been missed, and no other thickness was tried.", "The values leave out spin–orbit coupling."], "values": {"mean_surface_energy_J_per_m2": 1.94, "work_function_eV": [3.31, 2.31], "mean_tensile_surface_stress_averaged_over_directions_N_per_m": 2.9, "outer_atoms_move_out_from_slab_middle_A": [{"Rh": -0.09}, {"Y": -0.27}]}, "structure": {"cell": {"a": 5.322, "c": 13.072}, "sites": [["Y", "6c", 0, 0, 0.3758], ["Rh", "9d", 0.5, 0, 0.5], ["Pt", "3a", 0, 0, 0]], "relaxed_in": "r²SCAN", "starting_structure": "a calculated one from the Alexandria database", "slab": {"atoms": 24, "thickness_A": 17.4, "surface_cell": {"a": 5.32, "b": 5.33, "gamma": 119.9}}}, "ground_state": {"method": "r²SCAN", "program": "dft", "energy_above_hull_meV_per_atom": 0, "magnetic_order": "none"}, "notes_on_the_results": {"notes": ["Another cut of this face gives 1.84 J/m², as the mean of its two sides.", "Another cut of this face gives 1.88 J/m²."]}, "run_times": {"this_property": ["The learned potential PET-OMat, first guess at the structure, which DFT may not use (6 atoms): 9 s on 4 vCPUs (AMD EPYC).", "The learned potential PET-OMat, screening and relaxations of candidate slabs, 4 runs (at most 112 atoms): from 34 s (1 face) to 2.4 min (12 faces) on 16 vCPUs, summing to 4.3 min.", "r²SCAN relaxation in a fixed cell, 8 runs (cell with vacuum): from 21 s (24 atoms, 49 k-points, 4 steps) to 3.3 min (48 atoms, 28 k-points, 5 steps) on 16 vCPUs (Intel Xeon), summing to 13 min.", "r²SCAN single point, 11 runs: from 43 s (12 atoms, 990 k-points) to 3.2 min (24 atoms, 121 k-points, cell with vacuum) on 16 vCPUs (Intel Xeon), summing to 18 min.", "r²SCAN single point, 3 runs (6 atoms): from 37 s (1,815 k-points) to 78 s (2,178 k-points) on 4 vCPUs (Intel Xeon), summing to 3.0 min.", "Together these used 9.6 vCPU-hours.", "These runs were for 8 cuts of its faces together."]}}